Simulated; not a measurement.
{"formula": "NH4TiOF3", "space_group": "Pma2", "property": "spin–orbit splittings at the band edges", "method": {"name": "r²SCAN with spin–orbit coupling", "program": "dft", "known_error": "In our tests on 11 semiconductors with no atom heavier than tellurium, r²SCAN's split-off energies were typically 5% under the measured ones (in Carrier and Wei, arXiv:cond-mat/0403409), while its gaps are usually too narrow, and its spin splittings have had only one test against measurement (Sakano et al., arXiv:1205.3005)."}, "notes": ["The bands, and so the gap, were made self-consistent with spin–orbit coupling, with no atom moved.", "Coordinates of k are in the reciprocal axes of the conventional cell.", "The remaining notes are on the crystal's structure and ground state.", "In a wide-gap oxide of Ti, V, Nb, Ta, Mo or W, the gap in r²SCAN+rVV10 is typically 0 to 15% below the measured edge of absorption, by our tests."], "structure": {"cell": {"a": 7.245, "b": 6.237, "c": 3.904}, "sites": [["N", "2c", 0.25, 0.4238, 0], ["H", "2c", 0.25, 0.291, 0.1622], ["H", "2c", 0.25, 0.5604, 0.1455], ["H", "4d", 0.1369, 0.4195, 0.8425], ["Ti", "2a", 0, 0, 0.4992], ["O", "2c", 0.25, 0.07, 0.4602], ["F", "2a", 0, 0, 0.9923], ["F", "4d", 0.0534, 0.705, 0.52]], "relaxed_in": "r²SCAN+rVV10", "starting_structure": "a calculated one from the Open Quantum Materials Database"}, "values": {"r²SCAN_gap_without_the_coupling_eV": 3.41, "r²SCAN_gap_with_the_coupling_eV": 3.4, "valence_top_at": "near k = (0.12, 0.5, 0)", "conduction_bottom_at": "near k = (0.04, 0, 0)", "valence_spin_splitting_meV": 12, "conduction_spin_splitting_meV": 5, "conduction_spin_splitting_coefficient_α_eV_Å": 0.07}, "ground_state": {"method": "r²SCAN+rVV10", "program": "dft", "energy_above_hull_meV_per_atom": 44, "magnetic_order": "none"}, "notes_on_the_results": {"notes": ["Without the coupling, neither edge is a threefold level that lies clear of the other bands, so no split-off energy is given.", "Spins at the valence edge: the band's two branches lie 12 meV apart. The edge lies 0.108 Å⁻¹ from the zone-boundary point k = (0, 0.5, 0), where time reversal makes them meet, and 30 meV higher than the band there. That is more than the splitting, so the edge has been moved by something else, and no linear coefficient describes it. Close to that point the band's branches part by 2αk, with α of 0.10 eV Å along [1 0 0] and next to nothing across it, which doesn't count as the edge's.", "Spins at the conduction edge: the band's two branches lie 4.8 meV apart. The edge lies 0.036 Å⁻¹ from Γ, where time reversal makes them meet, and under 1 meV lower than the band there. Near Γ they part by 2αk, with a linear coefficient α of 0.07 eV Å along [1 0 0] and next to nothing across it. The spins keep mostly to one axis, along [0 1 0]. Their component along it makes up 100% of their squared length, with each direction of k weighted by its splitting squared. Rashba's pattern makes up 50% of the spins' squared length, with the same weights."]}, "run_times": {"this_property": ["r²SCAN single point, 2 runs (20 atoms): 9 s (54 k-points) and 18 s (224 k-points) on 4 vCPUs (AMD EPYC).", "r²SCAN single point with band energies (20 atoms, 54 k-points, bands at 88 k-points): 8 s on 16 vCPUs (AMD EPYC).", "r²SCAN single point with band energies, 2 runs (20 atoms, 54 k-points, bands at 27 k-points): 11 s each on 4 vCPUs (AMD EPYC).", "r²SCAN+SOC single point with band energies (20 atoms, 54 k-points, with a search for the band edges over many further k-points): 27 s on 16 vCPUs (AMD EPYC).", "Together these used 13 vCPU-minutes."]}}